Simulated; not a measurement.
{"formula": "CoAu2Sn6", "space_group": "P2_1/c", "property": "Mössbauer parameters", "of": {"nucleus": "197Au"}, "method": {"name": "r²SCAN", "program": "dft", "known_error": "Those of linear gold(I) were 11 to 38% too small, and those of square-planar gold(III) up to 1.9 mm/s off, most of all where the measured one is near zero. These runs use the DFT code's usual PAW data, as the ground state did."}, "notes": ["The hyperfine field rests on the calculated magnetic order, leaves out its orbital and dipolar parts, which can be as large, and isn't given as a value. It has hardly been tested at this nucleus, and may be several times off.", "Spin–orbit coupling is left out, which can move the gradients at and beside Au and Sn. In our tests it moved some heavy elements' by next to nothing, and Bi's in Bi₂Se₃ by over half.", "The gradients are those of the magnetic state, whose order, uneven filling of the orbitals or slight distortion can give a site a gradient or an asymmetry that the structure's symmetry forbids.", "Where the asymmetry is near 1, the signs and Vzz's axis say little.", "A range runs over a site's atoms, which the magnetic state makes differ.", "The line was fitted to shifts from −1.47 to +2.45 mm/s, so one outside that range may be further off.", "The remaining notes are on the crystal's structure and ground state.", "r²SCAN puts the magnetic metals Cr, Fe and Co too low in energy beside many of their compounds, so one that has been made can seem unstable, most of all where that element is among its competing phases. r²SCAN puts grey tin, the reference for Sn, about 0.1 eV per atom too far below white tin, the metal (against the real difference in Mehl et al., arXiv:2010.07168). So a metal's formation energy can be about 0.1 eV too high for each Sn atom, as our fit to measured intermetallics also finds, with a wide scatter. That changes its energy above the hull only where elemental Sn is a competing phase.", "r²SCAN can give a metal moments that are too large, or that the real one lacks, and can choose the wrong order."], "caution": "The crystal's structure or ground state is in some doubt; see the notes after the results.", "structure": {"cell": {"a": 7.23, "b": 6.637, "c": 11.009, "beta": 129.38}, "sites": [["Co", "2a", 0, 0, 0], ["Au", "4e", 0.2336, 0.1716, 0.744], ["Sn", "4e", 0.0959, 0.1639, 0.43], ["Sn", "4e", 0.2826, 0.6426, 0.4512], ["Sn", "4e", 0.3873, 0.5639, 0.7833]], "relaxed_in": "r²SCAN", "starting_structure": "a calculated one from the Alexandria database"}, "values": {"sites": {"Au": {"isomer_shift_mm_per_s": null, "quadrupole_splitting_mm_per_s": 1.06, "Vzz_1e21_V_per_m2": 9.06, "asymmetry": {"from": 0.77, "to": 0.81}, "Vzz_axis": "towards a neighbouring Sn", "contact_hyperfine_field_T": null}}}, "ground_state": {"method": "r²SCAN", "program": "dft", "energy_above_hull_meV_per_atom": 118, "magnetic_order": "antiferromagnetic", "kind_of_order_is_decided_in_this_method": false}, "notes_on_the_results": {"notes": ["The parameters are for atoms at rest. Velocities are for the γ ray of 77.3 keV. The splitting has the sign of eQVzz, for the ground level's tabulated quadrupole moment Q of +547 mb (Stone, IAEA, INDC(NDS)-0833, 2021).", "At Au the isomer shift comes out as +2.90 to +2.92 mm/s.", "At Au the calculation gives a contact hyperfine field of size 12.0 to 13.1 T.", "By Löwdin's projections in the DFT code, Au's d orbitals hold 9.61 electrons, and dxy + dx²−y² − (dxz + dyz)/2 − dz² is −0.03, with z along the axis of Vzz. These counts move charge from anions to cations, so they compare only between sites with like neighbours, and to about 0.03 electron. A positive imbalance makes Vzz more positive, but uneven p orbitals, which aren't counted, often outweigh it.", "The isomer shift is against a source in Pt, from the density at the nucleus by a straight line that is fitted to the measured shifts of 12 sites. It misses those by nearly a fifth of their range, so the shift isn't given as a value.", "The remaining notes are on the crystal's structure and ground state.", "The magnetic order is undecided, since the lowest states are too close to rank with confidence."]}, "run_times": {"this_property": ["r²SCAN single point with electric field gradients (36 atoms, 128 k-points, spin-polarised): 94 s on 60 vCPUs (Intel Xeon).", "r²SCAN single point with electric field gradients on a coarser k-mesh as a check (36 atoms, 72 k-points, spin-polarised): 3.2 min on 16 vCPUs (Intel Xeon).", "r²SCAN single point, 2 runs (36 atoms, 112 k-points, spin-polarised): 10 to 14 min each on 16 vCPUs.", "Together these used 9.0 vCPU-hours."]}}